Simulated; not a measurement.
{"formula": "Cu2CdGeSe2S2", "space_group": "C2", "property": "point defect", "of": {"defect": "S vacancy"}, "method": {"name": "DD-RSH-CAM supercell at one k-point, with the atoms held where r²SCAN left them after a search in PBEsol, and corrected for its size", "program": "VASP 6.6.1, with our DFT code for the band gap and the permittivities, and pydefect 0.10.1 for the correction", "known_error": "Seven anion vacancies' levels were 0.2 eV from measured ones on average."}, "notes": ["Those differ slightly, which adds to the error of any difference between the runs, and can by itself fail a check.", "The remaining notes are on the crystal's structure and ground state.", "r²SCAN puts Cu's and Ag's filled d levels too high, so such a compound's gap is typically 0.6 to 1.1 eV too narrow, and can close."], "caution": "Some of these results are doubtful; see the notes after them.", "structure": {"cell": {"a": 12.092, "b": 5.626, "c": 5.64, "beta": 117.02}, "sites": [["Cu", "4c", 0.2505, 0, 0.2798], ["Cd", "2a", 0, 0.4955, 0], ["Ge", "2b", 0, 0.015, 0.5], ["Se", "4c", 0.1381, 0.7775, 0.8663], ["S", "4c", 0.1313, 0.2344, 0.4021]], "relaxed_in": "r²SCAN", "starting_structure": "a calculated one from the Open Quantum Materials Database"}, "values": {"host_band_gap_eV": 1.64, "stable_charges": [0], "further_charges_may_be_stable": true, "transition_levels": []}, "ground_state": {"method": "r²SCAN", "program": "our DFT code", "energy_above_hull_meV_per_atom": 12, "magnetic_order": "none"}, "notes_on_the_results": {"notes": ["Charges from +2 to 0 were calculated, in a supercell of 48 atoms whose images lie 10.4 Å apart. There, at one mean-value k-point, away from Γ, VASP relaxed six defect structures with PBEsol, and then, with r²SCAN, the best at each charge that the defect held. A relaxation stops, often at its first step in the second functional, once it is predicted to gain under 4 meV more in the first or 8 meV in the second, and that gain is counted. One that runs out of steps may have up to 50 meV left. The size correction (after Kumagai and Oba) uses a static permittivity of 11.2 to 11.5 by axis, from our DFT code's perturbation theory with r²SCAN. That functional gives this crystal a direct gap of only 0.44 eV, so the permittivity is a rough one, from a coarse k-mesh that avoids the points of high symmetry.", "VASP then ran DD-RSH-CAM on one of the defect's structures and on the perfect cell, with the atoms held. Those are the states that were stable in r²SCAN or might become so, and the hybrid hasn't tested any other charge. The valence-band top is the perfect cell's highest level, moved by r²SCAN's step from its k-point to the true top, and the gap of 1.6 eV is DD-RSH-CAM's by our DFT code. DD-RSH-CAM's share of exact exchange falls from 100% at short range to 10% at long range, which is the inverse of the crystal's electronic permittivity, and is half way between at 0.4 Å. In our tests DD-RSH-CAM gives Cu₂O its measured gap, but makes those of CuCl, CuBr and CuI 0.5 to 0.8 eV too wide.", "The defect is neutral at every Fermi level, with no level found in the gap. No positive state was found to be stable in the gap. No negative state was found to be stable in the gap.", "Counting from the valence-band top, the study from r²SCAN's energies, in HSE06's gap of 1.2 eV, has no level in the gap.", "At a charge of 0, its 2 nearest Cu (at first 2.28 Å away) move about 0.7 Å outwards, its nearest Ge (at first 2.27 Å away) moves about 0.35 Å inwards, and its nearest Cd (at first 2.56 Å away) moves about 0.5 Å inwards.", "No run was made at a negative charge, since the search stops where PBEsol shows no level of the defect's own for more electrons, so such a state isn't ruled out."]}, "run_times": {"this_property": ["Our DFT code, r²SCAN DFPT permittivity and Born charges with their ground state (8 atoms, 240 k-points, further k-points of its own for the field's response): 2.0 min on 16 vCPUs (AMD EPYC).", "Our DFT code, RPA@r²SCAN dielectric matrix at one q-point with its ground state (8 atoms, 4 k-points, 713 empty bands, 150 eV screening cutoff): 16 s on 16 vCPUs (AMD EPYC).", "Our DFT code, DD-RSH-CAM single point (8 atoms, 5×5×5 k-mesh): 2.5 min on 16 vCPUs (AMD EPYC).", "Our DFT code, DD-RSH-CAM's screened stand-in single point with band energies (8 atoms, 5×5×5 k-mesh, bands at 2 k-points): 4.4 min on 16 vCPUs (AMD EPYC).", "Our DFT code, r²SCAN single point (8 atoms, 60 k-points): 11 s on 4 vCPUs (Intel Xeon 6975P-C).", "Our DFT code, HSE06 single point with band energies (8 atoms, 5×5×5 k-mesh, bands at 2 k-points): 2.0 min on 16 vCPUs (AMD EPYC).", "Our DFT code, r²SCAN single point with band energies (8 atoms, 5×5×5 k-mesh, bands at 4 k-points): 14 s on 4 vCPUs (AMD EPYC).", "Our DFT code, r²SCAN DFPT permittivity and Born charges with their ground state (8 atoms, 48 k-points): 1.8 min on 16 vCPUs (AMD EPYC).", "Our DFT code, r²SCAN DFPT Γ-point phonons with their ground state (8 atoms, 48 k-points): 12 min on 16 vCPUs (AMD EPYC).", "pydefect, finite-size charge corrections, 3 runs: 3 s each on 4 vCPUs, summing to 9 s.", "Its runs, timed or not, include those on the perfect crystal, and the semilocal search for the defect's structures."]}}